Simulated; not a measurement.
{"formula": "AcNBr", "space_group": "C2/m", "property": "relaxed structure and formation energy", "method": {"name": "r²SCAN+rVV10", "program": "dft", "known_error": "On layered crystals in our tests, it missed measured formation enthalpies by 0.08 eV per atom and volumes by 1.9% on average."}, "notes": ["The values with spin–orbit coupling rest on a further run, with no atom moved. All the others leave it out.", "The hull is built from a list of measured and predicted phases of these elements, in the same method. Most of those were relaxed by a learned potential and then loosely by DFT, which in a few left the potential's cell as it was.", "The formation energy is relative to fcc Ac, N₂ molecules and solid Br₂.", "Our list of phases has no other structure of this formula, so none was compared.", "Actinium has no stable isotope, so this crystal is radioactive."], "caution": "Some of these results are doubtful; see the notes after them.", "structure": {"cell": {"a": 7.795, "b": 3.972, "c": 10.164, "beta": 103.55}, "sites": [["Ac", "4i", 0.0914, 0, 0.3573], ["N", "4i", 0.4069, 0, 0.4691], ["Br", "4i", 0.2963, 0, 0.8466]], "relaxed_in": "r²SCAN+rVV10", "before_relaxation": {"source": "a calculated one from the Open Quantum Materials Database", "space_group": "C2/m", "cell": {"a": 7.653, "b": 3.972, "c": 11.137, "beta": 100.97}, "sites": [["Ac", "4i", 0.0931, 0, 0.3665], ["N", "4i", 0.4176, 0, 0.456], ["Br", "4i", 0.2903, 0, 0.8193]]}}, "values": {"formation_energy_eV_per_atom": -1.738, "energy_above_hull_meV_per_atom": 83, "cohesive_energy_eV_per_atom": 5.11, "band_gap_eV": 0.82, "gap_is_direct": false, "least_direct_gap_eV": 0.87, "density_g_per_cm3": 6.97, "volume_Å3_per_atom": 25.49, "magnetic_order": "none", "formation_energy_with_spin_orbit_eV_per_atom": -1.73, "band_gap_with_spin_orbit_eV": 0.82, "least_direct_gap_with_spin_orbit_eV": 0.87, "dimensions_of_bonding": 2, "is_polar": false, "nearest_neighbours_Å": {"N–N": 1.44, "Ac–N": 2.46, "Ac–Br": 3.14}, "neighbours": {"Ac": "5 N (1 at 2.46, 2 at 2.65 and 2 at 2.84 Å) and 3 Br (2 at 3.14 and 1 at 3.24 Å)", "N": "1 N at 1.44 Å and 5 Ac (1 at 2.46, 2 at 2.65 and 2 at 2.84 Å)", "Br": "3 Ac (2 at 3.14 and 1 at 3.24 Å)"}, "shortest_distances_of_other_pairs_Å": {"Ac–Ac": 3.52}, "lowest_mixture_of_other_formulas": [{"formula": "Ac2NBr3", "space_group": "Ibam", "share_of_atoms": 0.667, "formation_energy_eV_per_atom": -2.221, "structure_is_by_analogy": true}, {"formula": "AcN2", "space_group": "C2/c", "share_of_atoms": 0.333, "formation_energy_eV_per_atom": -1.023, "structure_is_from": "Alexandria"}], "energy_above_that_mixture_meV_per_atom": 83}, "notes_on_the_results": {"notes": ["DFT reaches this structure both by itself and after a learned potential has taken the relaxation's first steps. No distortion of lower symmetry was looked for, except any that an order of spins or orbitals brings, so the crystal may be unstable against one.", "Through its 5 N and 3 Br, Ac shares faces with 3 Ac, and edges with 8 Ac.", "The strongest bonds, judged by their lengths, form layers, and the shortest contact between those is Br–Br at 3.89 Å.", "No moments survive from a start with parallel spins.", "The band gap is indirect, from a point near k = (0.61, 0.29, −0.28) to the zone-boundary point k = (1, 0, 0). The least direct gap lies at the zone-boundary point k = (1, 0, 0). Here k is in the reciprocal axes of the conventional cell.", "At its size, the gap in r²SCAN+rVV10 is typically 20 to 40% too narrow, by our tests, and can be under half the real one."]}, "run_times": {"relaxation_and_ground_state": ["The learned potential PET-MAD, first guess at the structure, which DFT may not use (6 atoms): 16 s on 4 vCPUs (Intel Xeon).", "r²SCAN+rVV10 single point, 5 runs (6 atoms): from 24 s (100 k-points) to 46 s (54 k-points, spin-polarised) on 4 vCPUs (Intel Xeon), summing to 2.9 min.", "r²SCAN+rVV10 relaxation, 2 runs (6 atoms): 17 s (240 k-points, 2 steps) and 74 s (120 k-points, 15 steps) on 16 vCPUs (Intel Xeon).", "r²SCAN+rVV10 relaxation, 2 runs (6 atoms): 53 s (60 k-points, 5 steps) and 4.1 min (54 k-points, 12 steps) on 4 vCPUs (Intel Xeon).", "r²SCAN+rVV10 single point with band energies (6 atoms, 144 k-points, bands at 230 k-points): 13 s on 16 vCPUs (Intel Xeon).", "r²SCAN+rVV10 single point with band energies (6 atoms, 144 k-points, bands at 20 k-points): 26 s on 4 vCPUs (Intel Xeon).", "r²SCAN+rVV10+SOC single point with band energies (6 atoms, 100 k-points, bands at 12 k-points): 26 s on 16 vCPUs (Intel Xeon).", "Together these used 69 vCPU-minutes."]}}